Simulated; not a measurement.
{"formula": "SrYAl3O7", "space_group": "Cmm2", "property": "surface energy and band edges", "of": {"face": "(1 1 1)", "terminations": ["O, with AlO (out of AlO2) at 0.34 Å and Sr at 0.51 Å beneath it as cut", "O (out of AlO2), with Al at 0.49 Å beneath it as cut"]}, "method": {"name": "r²SCAN on a slab", "program": "dft"}, "notes": ["The cut isn't flat, but goes round some atoms.", "The slab's two sides differ, so its energy and stress are their means, and any pair of numbers is in the order of the terminations.", "The slab is bare and stoichiometric. A learned potential (PET-OMat) chose its cut.", "The remaining notes are on the crystal's structure and ground state.", "The gap in r²SCAN is typically 20 to 30% too narrow, by our tests."], "caution": "Some of these results are doubtful; see the notes after them.", "structure": {"cell": {"a": 10.906, "b": 11.109, "c": 5.118}, "sites": [["Sr", "4e", 0, 0.1611, 0], ["Y", "4d", 0.3405, 0, 0.0268], ["Al", "4c", 0.25, 0.25, 0.4998], ["Al", "4d", 0.1498, 0, 0.47], ["Al", "4e", 0, 0.3601, 0.5496], ["O", "2a", 0, 0, 0.3583], ["O", "2b", 0, 0.5, 0.7127], ["O", "4d", 0.1628, 0, 0.8054], ["O", "4e", 0, 0.3746, 0.2106], ["O", "8f", 0.1257, 0.2897, 0.6952], ["O", "8f", 0.2203, 0.122, 0.3034]], "relaxed_in": "r²SCAN", "starting_structure": "a calculated one from the Materials Project", "slab": {"atoms": 120, "thickness_A": 21.4, "surface_cell": {"a": 7.78, "b": 9.32, "gamma": 89.1}}}, "values": {"mean_surface_energy_J_per_m2": null, "ionisation_energy_eV": null, "electron_affinity_eV": null}, "ground_state": {"method": "r²SCAN", "program": "dft", "energy_above_hull_meV_per_atom": 18, "magnetic_order": "none"}, "notes_on_the_results": {"notes": ["As cut, the slab has an electric field inside, from a polar cut or from charge that passes between its sides, and it wasn't relaxed. Another termination of this face needn't have one. Such a field tilts a slab's levels, and makes its energy depend on its thickness. So its figures are unreliable, and none is given as a value.", "The cut breaks 9.7 Sr–O (2.52 to 2.89 Å), 9.7 Y–O (2.24 to 2.91 Å) and 2.8 Al–O (1.75 to 1.78 Å) bonds per nm², for the two new faces together."], "on_the_method": {"known_error": "None applies, since it gives no value."}}, "run_times": {"this_property": ["The learned potential PET-OMat, first guess at the structure, which DFT may not use (24 atoms): 7 s on 4 vCPUs (AMD EPYC).", "The learned potential PET-OMat, screening and relaxations of candidate slabs, 5 runs (at most 128 atoms): from 2.4 min (1 face) to 15 min (14 faces) on 16 vCPUs, summing to 34 min.", "r²SCAN single point, 14 runs: from 14 s (72 atoms, 8 k-points, cell with vacuum) to 3.9 min (72 atoms, 77 k-points, cell with vacuum) on 16 vCPUs, summing to 19 min.", "r²SCAN single point, 5 runs: from 24 s (24 atoms, 45 k-points) to 75 s (48 atoms, 24 k-points) on 4 vCPUs (Intel Xeon), summing to 3.2 min.", "r²SCAN relaxation in a fixed cell, 3 runs (cell with vacuum): from 52 s (72 atoms, 8 k-points, 9 steps) to 75 s (96 atoms, 6 k-points, 8 steps) on 16 vCPUs (Intel Xeon), summing to 3.1 min.", "r²SCAN single point with band energies (72 atoms, 8 k-points, bands at 18 k-points, cell with vacuum): 77 s on 16 vCPUs (Intel Xeon).", "r²SCAN single point with band energies, 2 runs (24 atoms, bands at 1 k-point): 14 s (16 k-points) and 23 s (36 k-points) on 4 vCPUs (Intel Xeon).", "HSE06 single point with band energies (24 atoms, 16 k-points, bands at 1 k-point): 28 s on 16 vCPUs (AMD EPYC).", "Together these used 16 vCPU-hours.", "These runs were for 5 cuts of its faces together."]}}